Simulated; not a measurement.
{"formula": "BiMnSnO6", "space_group": "Pc", "property": "plasma frequency and Fermi velocity", "method": {"name": "r²SCAN+U (U = 1.7 eV on Mn)", "program": "The DFT code and BoltzTraP2 26.3.1", "known_error": "In our tests on 28 metals, its plasma frequencies missed the measured ones by 13% in the median and were mostly too high, most of all in the magnets Fe and FeSn, at 1.7 and 2.6 times the measured."}, "notes": ["These figures depend on the U, and this method can leave a real Mott insulator metallic.", "These are the figures of the magnetic order that is given, and can change much with that order.", "The remaining notes are on the crystal's structure and ground state.", "The ground state's two gaps alone don't show whether spin–orbit coupling has inverted the bands.", "r²SCAN+U can choose the wrong magnetic order, or give one to a crystal that really has none.", "With a U, an order of the d orbitals can distort a crystal far more than it really does."], "caution": "Some of these results are doubtful; see the notes after them.", "values": {"plasma_frequency_eV": null, "rms_fermi_velocity_1e5_m_per_s": null, "resistivity_times_mean_free_path_1e-16_ohm_m2": null}, "structure": {"cell": {"a": 4.759, "b": 4.764, "c": 10.564, "beta": 114.62}, "sites": [["Bi", "2a", 0, 0.2383, 0], ["Mn", "2a", 0.336, 0.2501, 0.3337], ["Sn", "2a", 0.6682, 0.2619, 0.6677], ["O", "2a", 0.0339, 0.4507, 0.8321], ["O", "2a", 0.3135, 0.078, 0.4947], ["O", "2a", 0.3673, 0.429, 0.1763], ["O", "2a", 0.6312, 0.0491, 0.8299], ["O", "2a", 0.6916, 0.4539, 0.5009], ["O", "2a", 0.9758, 0.0401, 0.1694]], "relaxed_in": "r²SCAN+U (U = 1.7 eV on Mn)", "starting_structure": "a calculated one from the Alexandria database"}, "ground_state": {"method": "r²SCAN+U", "program": "dft", "energy_above_hull_meV_per_atom": 108, "magnetic_order": "antiferromagnetic", "kind_of_order_is_decided_in_this_method": false}, "notes_on_the_results": {"notes": ["BoltzTraP2 interpolated the bands from 1275 irreducible k-points. The sums over the Fermi surface are at 300 K, without spin–orbit coupling. The plasma frequency is Drude's, unscreened. All electrons are taken to have one mean free path λ, which isn't calculated. Correlations that make electrons heavier are left out. The figures below failed a check, so they are only a guide, and aren't given as values.", "The plasma frequency is 0.23 eV at 8° from the normal to the bc plane, 0.22 along b and 0.20 at 8° from c, with a root mean square of 0.22. The root-mean-square velocity is 1.75 × 10⁵ m/s. On their own k-mesh, these sums have 0.007 states per eV and atom at the Fermi level.", "The resistivity times λ is 2000 × 10⁻¹⁶ Ω m² at 5° from the normal to the bc plane, 2300 along b and 2700 at 5° from c, with a harmonic mean of 2300. A product of over 999 isn't given as a value, since it is only rough, and the k-mesh's noise can make it far too low.", "With under 0.02 states per eV and atom at the Fermi level the sums are unsure, since the k-meshes may miss or misjudge such small pockets of carriers. The valence and conduction bands overlap by next to nothing, if at all, so the number of carriers depends strongly on the temperature.", "The remaining notes are on the crystal's structure and ground state.", "The crystal's relaxation began in space group P4_2nm with 18 atoms in the primitive cell, and didn't keep that symmetry.", "The crystal comes out as a metal with its U, which suits insulators: a U favours moments, and an order of charges or orbitals that would open a gap can be missed."]}, "run_times": {"this_property": ["r²SCAN+U single point with band energies, 6 runs (18 atoms, 448 k-points, spin-polarised): from 2.2 min (bands at 181 k-points) to 3.6 min (bands at 638 k-points) on 16 vCPUs (AMD EPYC), summing to 18 min.", "BoltzTraP2, band interpolation and Boltzmann transport, 3 runs (18 atoms, 4 bands): from 3 s (181 irreducible k-points) to 7 s (1,275 irreducible k-points) on 4 vCPUs (Intel Xeon), summing to 14 s.", "Together these used 4.9 vCPU-hours."]}}